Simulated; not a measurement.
{"formula": "Sc7Au3N2", "space_group": "Cmmm", "property": "Bader charges", "method": {"name": "r²SCAN, with Bader's analysis of the density", "program": "our DFT code", "known_error": "In our tests on over 100 crystals, our DFT code's and VASP's mean charges of an element differed by 0.01 e in the median, and by about 0.3 e at most, in perchlorates, where our DFT code's match a calculation with all the electrons."}, "notes": ["Sites are numbered by element in the order of the structure's list, and are given only where an element's atoms differ by 0.05 e or more.", "A Bader charge is not an oxidation state: in a salt it's usually smaller, and in an alloy it also counts how the atoms share the space.", "Our own script averages the atoms' charges, and gives any maximum of the density on a bond between two like atoms of a non-metal or metalloid to those atoms.", "Electrons between the atoms, as in an electride, count as an atom's unless the density has a maximum there.", "The values leave out spin–orbit coupling."], "structure": {"cell": {"a": 4.425, "b": 21.498, "c": 4.309}, "sites": [["Sc", "2a", 0, 0, 0], ["Sc", "4i", 0, 0.2047, 0], ["Sc", "4i", 0, 0.3988, 0], ["Sc", "4j", 0, 0.1027, 0.5], ["Au", "2c", 0.5, 0, 0.5], ["Au", "4j", 0, 0.3005, 0.5], ["N", "4i", 0, 0.1027, 0]], "relaxed_in": "r²SCAN", "starting_structure": "a calculated one, made by putting other elements into a structure from the Materials Project or the Crystallography Open Database and relaxing it with the learned potential PET-OMat"}, "values": {"mean_charges_e": {"Sc": 1.6, "Au": -2.4, "N": -2.0}, "charges_of_unlike_sites_e": {"Sc1": 1.61, "Sc2": 1.55, "Sc3": 1.63, "Sc4": 1.62, "Au1": -2.85, "Au2": -2.18}, "mean_basin_volumes_Å3": {"Sc": 11.0, "Au": 33.5, "N": 13.7}}, "ground_state": {"method": "r²SCAN", "program": "our DFT code", "energy_above_hull_meV_per_atom": 46, "magnetic_order": "none"}, "run_times": {"this_property": ["Our DFT code, r²SCAN single point with Bader charges (12 atoms, 480 k-points, spin-polarised): 49 s on 16 vCPUs (AMD EPYC)."]}}